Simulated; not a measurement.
{"formula": "Hg2(H4TeO6)(H6TeO6)·2H2O", "space_group": "P-1", "property": "Seebeck coefficient against doping and temperature", "of": {"carriers": "holes"}, "method": {"name": "Boltzmann equation at a constant relaxation time, on r²SCAN's bands with spin–orbit coupling and without rVV10", "program": "The DFT code and BoltzTraP2 26.3.1", "known_error": "In our only tests with gaps over 1 eV in r²SCAN, on three oxides and TiCoSb, whose gaps reach 2.2 eV, it fell short of all 14 measured coefficients, typically by a third. Our checks add no k-points between the lines that a note describes, so a value can occasionally be off by several times what they show, above all where many bands cross near an edge, as in a supercell."}, "notes": ["Each mass is that of one parabolic band with as many holes and the same conductivity or Seebeck coefficient.", "The values without an axis are for grains of all orientations side by side. In so low a symmetry the axes are the conductivity's principal ones, which are found anew at each doping and temperature.", "While one sign of carrier conducts, the coefficient depends on how the relaxation time changes with energy, and not on its length. The second set of values has scattering in proportion to the density of states, which in doped crystals missed measurements by more, nearly always falling short, and sometimes had the wrong sign.", "The highest power factor is sought among the dopings of 10¹⁷ to 10²¹ per cm³ that give the coefficient the carriers' own sign, and leave the Fermi level within 0.5 eV of the gap.", "Doping only moves the Fermi level in the static crystal's bands, which is crude at 10²¹ per cm³. Phonon drag and polarons are left out, and whether the crystal can be so doped or so heated isn't calculated.", "The remaining notes are on the crystal's structure and ground state.", "The gap in r²SCAN+rVV10 is typically 20 to 30% too narrow, by our tests."], "values": {"net_doping_per_cm3": [1e+18, 1e+19, 1e+20, 1e+21], "seebeck_coefficient_microvolt_per_K": {"300 K": [638, 440, 250, 94], "600 K": [720, 521, 324, 131], "900 K": [746, 548, 350, 148]}, "seebeck_coefficient_with_scattering_by_density_of_states_microvolt_per_K": {"300 K": [561, 364, 174, 54], "600 K": [676, 478, 284, 124], "900 K": [734, 536, 339, 157]}, "seebeck_coefficient_by_axis_microvolt_per_K": {"best conducting": {"300 K": [633, 435, 244, 85], "600 K": [712, 513, 316, 123], "900 K": [738, 540, 341, 139]}, "second": {"300 K": [644, 446, 256, 93], "600 K": [716, 518, 320, 136], "900 K": [761, 563, 368, 180]}, "third": {"300 K": [656, 458, 272, 132], "600 K": [758, 560, 363, 155], "900 K": [760, 561, 359, 140]}}, "conductivity_over_relaxation_time_1e18_per_ohm_m_s": {"300 K": [0.011, 0.11, 1.0, 7.8], "600 K": [0.0076, 0.076, 0.75, 6.2], "900 K": [0.006, 0.06, 0.59, 5.1]}, "conductivity_over_relaxation_time_by_axis_1e18_per_ohm_m_s": {"best conducting": {"300 K": [0.023, 0.23, 2.2, 15], "600 K": [0.015, 0.15, 1.5, 12], "900 K": [0.011, 0.11, 1.1, 9.3]}, "second": {"300 K": [0.0063, 0.062, 0.6, 4.8], "600 K": [0.0044, 0.044, 0.43, 3.6], "900 K": [0.0035, 0.034, 0.34, 3.2]}, "third": {"300 K": [0.0039, 0.039, 0.38, 3.4], "600 K": [0.0035, 0.035, 0.35, 3.4], "900 K": [0.0032, 0.032, 0.32, 2.7]}}, "fermi_level_below_the_valence_band_top_eV": {"300 K": [-0.13, -0.07, 0.0, 0.09], "600 K": [-0.32, -0.2, -0.08, 0.06], "900 K": [-0.53, -0.35, -0.17, 0.03]}, "conductivity_mass_in_electron_masses": {"300 K": [2.6, 2.6, 2.7, 3.6], "600 K": [3.7, 3.7, 3.8, 4.5], "900 K": [4.7, 4.7, 4.8, 5.6]}, "seebeck_mass_in_electron_masses": {"300 K": [3.1, 3.1, 3.2, 3.3], "600 K": [2.9, 2.9, 2.9, 2.5], "900 K": [2.4, 2.4, 2.3, 2.0]}, "highest_power_factor_over_relaxation_time_1e10_W_per_m_K2_s": {"300 K": 8.5, "600 K": 12, "900 K": 12}, "doping_at_that_power_factor_per_cm3": {"300 K": 4e+20, "600 K": 5e+20, "900 K": 6e+20}, "seebeck_coefficient_at_that_power_factor_microvolt_per_K": {"300 K": 149, "600 K": 186, "900 K": 196}, "gap_of_these_bands_eV": 3.5}, "structure": {"cell": {"a": 6.001, "b": 6.562, "c": 8.736, "alpha": 91.34, "beta": 106.55, "gamma": 95.31}, "sites": [["Hg", "2i", 0.321, 0.0544, 0.4014], ["H", "2i", 0.0783, 0.2606, 0.718], ["H", "2i", 0.1271, 0.7266, 0.7438], ["H", "2i", 0.1916, 0.3565, 1.014], ["H", "2i", 0.283, 0.4984, 0.3356], ["H", "2i", 0.3809, 0.6656, 0.1348], ["H", "2i", 0.4356, 1.0357, 0.0885], ["H", "2i", 0.4683, 0.5151, 0.7938], ["Te", "1a", 0, 0, 0], ["Te", "1g", 0, 0.5, 0.5], ["O", "2i", 0.026, 0.24, 0.6004], ["O", "2i", 0.038, 0.1241, 0.2017], ["O", "2i", 0.1103, 0.2556, 0.9248], ["O", "2i", 0.2133, 0.6352, 0.6926], ["O", "2i", 0.2672, 0.442, 0.4368], ["O", "2i", 0.3217, 0.9162, 0.0695], ["O", "2i", 0.3721, 0.5237, 0.1662]], "relaxed_in": "r²SCAN+rVV10", "starting_structure": "a calculated one from the Materials Project"}, "ground_state": {"method": "r²SCAN+rVV10", "program": "dft", "energy_above_hull_meV_per_atom": 19, "magnetic_order": "none"}, "notes_on_the_results": {"notes": ["The bands have a gap of 3.50 eV, against a gap of 3.50 eV without spin–orbit coupling.", "Within 0.3 eV of their top, the valence bands have maxima at the zone-boundary point k = (0.5, 0, 0) (one valley). Here k is in the reciprocal axes of the conventional cell. Valleys with a barrier of under 15 meV between them count as one. Where two bands cross, the interpolation can make the crossing look like a valley.", "The sums count the calculated bands' states within 1.2 eV of the band edges, with BoltzTraP2's limit on the Fermi function's argument (fd._FD_XMAX) set to 60. For the second set, our script finds the mean squared velocity at each energy in bins of 0.005 meV, on up to eight randomly shifted k-meshes.", "BoltzTraP2 interpolated the bands from 2,276 k-points that symmetry leaves distinct, and misses further points near the edges by about 1 meV. The crystal's lattice planes lie up to 8.4 Å apart, so each k-point near a band edge was put on a line of 16 across the zone, at right angles to those planes. As a check, the sums were repeated with lines of half as many, and with a Fourier series that is smoother from one line to the next, each time with other random shifts. That changes the given tables of Seebeck coefficients and conductivities by 1% or less, with a coefficient's size taken as at least 86 μV/K and at most 500."]}, "run_times": {"this_property": ["r²SCAN single point, 2 runs (32 atoms): 8 s (32 k-points) and 13 s (120 k-points) on 16 vCPUs (AMD EPYC).", "r²SCAN single point with band energies, 2 runs (32 atoms, 32 k-points): 8 s (bands at 30 k-points) and 18 s (bands at 144 k-points) on 16 vCPUs (AMD EPYC).", "r²SCAN+SOC single point with band energies, 4 runs (32 atoms, 32 k-points): from 57 s (bands at 62 k-points) to 90 s (bands at 117 k-points) on 16 vCPUs (Intel Xeon), summing to 4.8 min.", "r²SCAN+SOC single point with band energies, 9 runs (32 atoms, 32 k-points): from 1.8 min (bands at 219 k-points) to 6.1 min (bands at 218 k-points) on 16 vCPUs (Intel Xeon), summing to 34 min.", "BoltzTraP2, band interpolation and Boltzmann transport, 3 runs (32 atoms, 9 bands): from 49 s (1,140 irreducible k-points) to 73 s (2,276 irreducible k-points) on 4 vCPUs (AMD EPYC), summing to 3.2 min.", "BoltzTraP2, band interpolation and search for valleys (32 atoms, 9 bands, 316 irreducible k-points): 6 s on 4 vCPUs (Intel Xeon).", "Together these used 11 vCPU-hours."]}}